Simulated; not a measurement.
{"formula": "AlTaO4", "space_group": "P2_1/c", "property": "band gap under pressure", "method": {"name": "r²SCAN, from cells of slightly less and more volume with the shape and atoms relaxed, at 0 K", "program": "dft", "known_error": "In our tests of r²SCAN on nine mostly stiff crystals without moments, the gap's dE/d ln V was on average 1.0 eV from the measured one and its dE/dP 7 meV per GPa, though a soft crystal's error per GPa can be many times that."}, "notes": ["The slopes leave out spin–orbit coupling, which can change them.", "The remaining notes are on the crystal's structure and ground state.", "The gap in r²SCAN is typically 20 to 30% too narrow, by our tests."], "caution": "Some of these results are doubtful; see the notes after them.", "values": {"gap_slope_with_pressure_meV_per_GPa": 2.5, "gap_slope_with_log_volume_eV": -0.59, "least_direct_gap_slope_with_log_volume_eV": -0.59, "hydrostatic_bulk_modulus_GPa": 232}, "structure": {"cell": {"a": 5.416, "b": 4.599, "c": 5.479, "beta": 114.49}, "sites": [["Al", "2a", 0, 0, 0], ["Ta", "2d", 0.5, 0, 0.5], ["O", "4e", 0.1497, 0.2009, 0.3477], ["O", "4e", 0.3404, 0.6884, 0.6437]], "relaxed_in": "r²SCAN", "starting_structure": "a calculated one from the Alexandria database"}, "ground_state": {"method": "r²SCAN", "program": "dft", "energy_above_hull_meV_per_atom": 64, "band_gap_eV": 2.93, "band_gap_with_spin_orbit_eV": 2.88, "magnetic_order": "none"}, "notes_on_the_results": {"notes": ["With 2% less and more volume (steps of 0.02 in ln V), and the shape and atoms relaxed, the pressure changes by +4.86 and −4.44 GPa, which is a bulk modulus of 232 GPa. Each 1% of volume changes a by 0.38%, b by 0.35% and c by 0.36%, and the angles too.", "The r²SCAN gap changes by +14 meV when squeezed and by −10 meV when stretched, so dE/d ln V is −0.59 eV and dE/dP is 2.5 meV per GPa.", "The gap stays direct, so the least direct gap has nearly the same slope.", "A slope of under 1 eV in the volume is within the method's error, so even its sign is unsure.", "The remaining notes are on the crystal's structure and ground state.", "The crystal lies 64 meV per atom above another structure of this formula, a measured one (COD 9004254) in space group Pbcn."]}, "run_times": {"this_property": ["r²SCAN relaxation in a fixed cell, 7 runs (12 atoms, 320 k-points): from 6 s (1 step) to 21 s (2 steps) on 16 vCPUs, summing to 92 s.", "r²SCAN single point with band energies, 3 runs (12 atoms, 72 k-points, bands at 84 k-points): 12 to 13 s each on 4 vCPUs (AMD EPYC), summing to 37 s.", "Together these used 27 vCPU-minutes."]}}